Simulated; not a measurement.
{"material": "amorphous Zr₅₄Hf₃₈Ba₈ oxide", "nominal_atomic_percent": {"Ba": 2.74, "Hf": 13.01, "O": 65.75, "Zr": 18.49}, "how_its_cells_were_made": "The learned potential PET-MAD-S 1.6 cooled 6 melts of about 100 atoms (starting temperature 4300 to 4500 K) at 94 to 99 K/ps, with its pressure corrected to DFT's, to 45% of their starting temperature, and then to 300 K in a few ps. VASP, in r²SCAN+rVV10 without spin, then relaxed each glass's atoms and volume at 0 K. Springs kept the hot anions from pairing. So fast a quench leaves more disorder than a real glass has, and the composition may really crystallise or unmix.", "cell": "Number 2 of 6. One cell's values scatter about the glass's.", "atoms_in_the_cell": {"Ba": 3, "Hf": 13, "O": 67, "Zr": 19}, "structure": {"method": "A learned potential's quench, last relaxed in r²SCAN+rVV10 by our DFT code.", "cubic_cell_side_angstrom": 10.876, "positions_angstrom": {"Ba": [[2.42, 3.23, 4.62], [9.56, 5.62, 7.85], [2.14, 10.48, 3.46]], "Hf": [[0.13, 2.5, 1.48], [1.75, 2.91, 8.9], [9.44, 9.18, 9.17], [7.66, 10.87, 6.78], [7.86, 7.13, 3.67], [6.38, 8.25, 8.08], [1.91, 6.53, 5.59], [3.67, 1.6, 0.71], [0.08, 1.08, 6.66], [5.49, 1.58, 3.73], [5.3, 5.51, 3.97], [6.32, 3.47, 9.52], [5.95, 0.03, 9.75]], "O": [[4.89, 7.46, 7.02], [5.84, 7.5, 4.22], [7.62, 0.11, 2.89], [8.99, 3.47, 5.54], [0.62, 7.81, 6.53], [7.62, 5.1, 4.12], [2.57, 6.62, 7.66], [1.4, 3.85, 2.17], [3.31, 6.44, 10.52], [5.63, 1.15, 1.65], [4.95, 1.85, 9.86], [5.48, 3.53, 4.38], [7.1, 1.5, 5.34], [9.06, 9.05, 7.14], [1.0, 4.78, 9.22], [9.16, 2.93, 0.58], [2.54, 8.14, 1.84], [6.72, 6.05, 2.13], [9.42, 6.23, 2.61], [10.02, 8.86, 3.37], [0.36, 2.14, 10.34], [9.17, 6.94, 5.24], [6.6, 3.48, 0.67], [5.15, 9.01, 9.39], [4.23, 10.39, 0.61], [3.67, 10.11, 6.93], [3.65, 5.51, 5.31], [0.15, 1.81, 4.8], [5.54, 8.08, 0.97], [7.46, 2.64, 2.96], [7.44, 1.56, 9.92], [2.0, 1.54, 7.18], [9.14, 0.94, 7.76], [7.23, 10.39, 0.48], [3.95, 5.21, 2.57], [1.68, 1.04, 1.3], [6.14, 5.4, 6.17], [5.73, 3.12, 7.44], [3.0, 3.41, 10.84], [7.66, 8.52, 2.23], [5.87, 0.52, 7.74], [3.67, 1.89, 2.79], [0.91, 6.58, 3.79], [7.77, 7.37, 9.15], [0.44, 9.52, 1.25], [8.37, 5.52, 0.16], [9.79, 10.84, 10.48], [2.59, 1.02, 9.7], [7.5, 9.94, 8.75], [8.15, 3.69, 8.67], [10.71, 7.63, 9.08], [4.25, 1.49, 5.41], [9.82, 3.58, 2.99], [4.98, 10.27, 3.81], [0.94, 6.22, 0.67], [6.62, 9.23, 6.25], [2.84, 8.32, 5.13], [10.81, 2.77, 7.93], [9.16, 8.36, 0.26], [0.89, 10.19, 5.87], [9.24, 10.87, 5.33], [0.57, 4.98, 5.76], [3.29, 3.64, 7.76], [5.57, 5.31, 9.1], [9.84, 0.99, 2.27], [0.42, 10.33, 8.43], [2.21, 8.93, 9.66]], "Zr": [[4.49, 5.35, 7.43], [8.08, 4.49, 1.87], [9.01, 1.72, 4.13], [7.58, 1.59, 1.17], [10.14, 8.89, 5.48], [5.97, 9.81, 2.04], [1.97, 9.23, 7.42], [4.74, 8.85, 5.44], [9.24, 9.88, 1.67], [9.37, 2.21, 9.35], [1.07, 10.75, 10.46], [2.66, 5.01, 1.12], [0.52, 7.55, 2.06], [1.51, 6.64, 9.47], [10.0, 5.09, 4.39], [6.98, 3.62, 5.86], [4.14, 1.54, 7.31], [7.47, 7.2, 0.38], [3.71, 8.36, 0.2]]}}, "density": {"method": "The volume that VASP's r²SCAN+rVV10 gave after the learned potential's quench.", "known_error": "It was 4% from the measured density (root mean square) in 45 oxide glasses and dense films.", "g_per_cm3": 7.15}, "thermal_conductivity": {"method": "Calculated by the harmonic theory of Allen and Feldman, in r²SCAN+rVV10 without spin, by our plane-wave PAW DFT code. That relaxed the cell's atoms again at its volume, to 0.003 eV/Å, and found its force constants by perturbation theory, at 500 eV and Γ. They were interpolated to 4×4×4 wavevectors, with the long-ranged forces of the Born charges. A mode's diffusivity sums its couplings to the others by the heat flux, and we gave that sum's delta function a Gaussian's standard deviation of 1.1 meV, which is four spacings of the lower half of the modes. The modes have Bose–Einstein statistics, and the structure is frozen at every temperature. Anharmonicity, the long free paths of sound waves, any electrons' heat and a film's interfaces are left out.", "known_error": "It usually reads low, and it failed its check on films. For about 55 bulk oxide glasses at room temperature, it gave a median 0.8 of the measured value, and 0.65 to 1.1 for eight in ten. About a quarter of those were measured as diffusivities, which we multiplied by our own heat capacities. For 19 oxide and nitride films the median was 0.8 too, but that range was 0.5 to 1.6, and it predicted the changes between one laboratory's films no better than assuming none. In–Zn and In–Ga–Zn oxides read 0.45 to 0.75, and no oxide of Hf or Zr could be checked. Other temperatures are nearly unchecked, and the cold values can be much lower still, as Si₃N₄'s was at 100 K.", "at_300_k_w_per_m_k": 0.879, "along_x_y_and_z_at_300_k_w_per_m_k": [0.927, 0.868, 0.84], "by_temperature_w_per_m_k": {"100 K": 0.428, "150 K": 0.599, "200 K": 0.726, "250 K": 0.815, "300 K": 0.879, "400 K": 0.957, "500 K": 1.0, "600 K": 1.03}}, "dielectric_response": {"method": "Perturbation theory in r²SCAN+rVV10 by our DFT code, on a shifted 2×2×2 mesh, with the ions' part from the harmonic modes at Γ. One soft mode can dominate that part in a cell.", "known_error": "These weren't themselves checked against measurements. In 356 oxide cells both constants were a median 2% above those of a method in VASP, whose static constant erred by about 25% against measured oxides. That one was 1.6 to 1.8 times too high for five of nine films with much La or Zr, and only 0.4 to 0.6 of the four highest measured constants, those of Nb₂O₅, SrTa₂O₆, LaLuO₃ and a bismuth borate.", "electronic_dielectric_constant": 4.6, "static_dielectric_constant": 27.5, "mean_born_charges_e": {"Ba": 2.86, "Hf": 5.07, "O": -2.55, "Zr": 5.06}}, "run_times": ["r²SCAN+rVV10 relaxation, perturbation theory with a field and Allen–Feldman sums in our DFT code (102 atoms): 742 s on 16 vCPUs (AMD EPYC)."]}